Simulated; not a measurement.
{"formula": "TlHI2", "space_group": "P2_1/c", "property": "relaxed structure and formation energy", "method": {"name": "r²SCAN+rVV10", "program": "our DFT code"}, "notes": ["A learned potential took the relaxation's first steps, and DFT finished it. No distortion of lower symmetry was looked for, except any that an order of spins or orbitals brings, so the crystal may be unstable against one.", "The values with spin–orbit coupling rest on a further run, with no atom moved. All the others leave it out. In our tests on six compounds, our DFT code and VASP differed by 0.01 eV per atom on average in the coupling's effect on the formation energy.", "The hull is built from a list of measured and predicted phases of these elements, in the same method. Most of those were relaxed by a learned potential and then loosely by DFT, which in a few left the potential's cell as it was.", "Without spin–orbit coupling, which lowers free atoms of Tl, Pb, Bi and Po, the cohesive energy is too high.", "The formation energy leaves out zero-point energy, which matters with so much hydrogen.", "A label such as I1 counts that element's sites, in the structure's order.", "The formation energy is relative to hcp Tl, H₂ molecules and solid I₂.", "Our list of phases has no other structure of this formula, so none was compared.", "Without spin–orbit coupling, the gap in r²SCAN+rVV10 of a halide of Tl or Pb is typically about 10% too narrow.", "With spin–orbit coupling a gap in r²SCAN+rVV10 is usually too narrow, so it needn't be nearer the real one than the gap without."], "values": {"formation_energy_eV_per_atom": -0.328, "energy_above_hull_meV_per_atom": 46, "cohesive_energy_eV_per_atom": 2.23, "band_gap_eV": 3.03, "gap_is_direct": false, "least_direct_gap_eV": 3.18, "density_g_per_cm3": 5.57, "volume_Å3_per_atom": 34.23, "magnetic_order": "none", "formation_energy_with_spin_orbit_eV_per_atom": -0.279, "band_gap_with_spin_orbit_eV": 2.7, "least_direct_gap_with_spin_orbit_eV": 2.87, "dimensions_of_bonding": 3, "is_polar": false, "nearest_neighbours_Å": {"H–I": 1.71, "Tl–I": 3.39}, "neighbours": {"Tl": "6 I at 3.39 to 3.64 Å [1 more I at 4.05 Å]", "H": "1 I at 1.71 Å, facing 1 I at 2.25 Å (I–H···I 168°)", "I1": "1 H at 2.25 Å (bonded to another atom) and 4 Tl at 3.39 to 3.52 Å", "I2": "1 H at 1.71 Å and 2 Tl at 3.56 and 3.64 Å (Tl–I–Tl 142°)"}, "lowest_mixture_of_other_formulas": [{"formula": "TlI3", "space_group": "Pnma", "share_of_atoms": 0.5, "formation_energy_eV_per_atom": -0.383, "structure_is_from": "the Materials Project"}, {"formula": "H2", "space_group": "I4/mmm", "share_of_atoms": 0.25, "formation_energy_eV_per_atom": -0.004, "structure_is_from": "the Materials Project"}, {"formula": "TlI", "space_group": "Cmcm", "share_of_atoms": 0.25, "formation_energy_eV_per_atom": -0.724, "structure_is_from": "the Materials Project"}], "energy_above_that_mixture_meV_per_atom": 46}, "structure": {"cell": {"a": 7.336, "b": 8.891, "c": 8.56, "beta": 101.24}, "sites": [["Tl", "4e", 0.159, 0.0604, 0.2855], ["H", "4e", 0.4099, 0.6765, 0.6416], ["I", "4e", 0.1227, 0.7576, 0.016], ["I", "4e", 0.3927, 0.0939, 0.7532]], "relaxed_in": "r²SCAN+rVV10", "before_relaxation": {"source": "a calculated one from the Alexandria database", "space_group": "P2_1/c", "cell": {"a": 7.951, "b": 8.916, "c": 8.95, "beta": 106.6}, "sites": [["Tl", "4e", 0.1625, 0.0604, 0.2904], ["H", "4e", 0.384, 0.6844, 0.6463], ["I", "4e", 0.1017, 0.749, 0.0247], ["I", "4e", 0.4166, 0.1079, 0.7541]]}}, "notes_on_the_results": {"notes": ["Through its 6 I, Tl shares edges with 4 Tl, and corners with 6 Tl (Tl–I–Tl 107 to 170°).", "No moments survive from a start with parallel spins.", "The band gap is indirect, from a point near k = (0.01, 0.28, −0.07) to a point near k = (0.17, 0, −0.19). At their nearest, the two edges' k-points lie 0.25 Å⁻¹ apart. The least direct gap lies at a point near k = (0.13, 0.06, −0.1). Here k is in the reciprocal axes of the conventional cell."], "on_the_method": {"known_error": "On compounds with a large volume per atom in our tests, it missed measured formation enthalpies by 0.06 eV per atom and volumes by 1.7% on average. Its competing phases and elements may have used any of our builds. Put on one zero, their energies agreed within 0.13 meV per atom in nine of ten, but about one magnetic run in fifty ended in another state."}}, "run_times": {"relaxation_and_ground_state": ["The learned potential PET-MAD, first guess at the structure, which DFT may not use (16 atoms): 12 s on 4 vCPUs (AMD EPYC).", "Our DFT code, r²SCAN+rVV10 single point, 2 runs (16 atoms): 12 s (12 k-points) and 34 s (16 k-points, spin-polarised) on 4 vCPUs (Intel Xeon).", "Our DFT code, r²SCAN+rVV10 relaxation, 3 runs (16 atoms): from 22 s (72 k-points, 2 steps) to 34 s (16 k-points, 13 steps) on 16 vCPUs (Intel Xeon), summing to 86 s.", "Our DFT code, r²SCAN+rVV10 single point with band energies, 3 runs (16 atoms, 3×3×3 k-mesh): from 9 s (bands at 29 k-points) to 25 s (bands at 70 k-points) on 16 vCPUs (Intel Xeon), summing to 49 s.", "Our DFT code, r²SCAN+rVV10+SOC single point with band energies, 2 runs (16 atoms, 12 k-points): 21 s (bands at 15 k-points) and 63 s (with a search for the band edges over many further k-points) on 16 vCPUs (Intel Xeon).", "Together these used 62 vCPU-minutes."]}}